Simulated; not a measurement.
{"formula": "MgSbF5", "space_group": "P2_1/c", "property": "band gap", "method": {"name": "HSE06, without phonons or spin–orbit coupling, but for the values that name the coupling", "program": "dft"}, "notes": ["The change that spin–orbit coupling makes to the gap is from HSE06 made self-consistent with it.", "Coordinates of k are in the reciprocal axes of the conventional cell."], "caution": "The crystal's structure or ground state is in some doubt; see the notes after the results.", "values": {"band_gap_eV": 5.6, "gap_type": "direct", "valence_top_at": "zone-boundary point k = (0.5, 0, 0)", "conduction_bottom_at": "zone-boundary point k = (0.5, 0, 0)", "least_direct_gap_eV": 5.6, "band_gap_with_spin_orbit_eV": 5.56, "least_direct_gap_with_spin_orbit_eV": 5.56}, "structure": {"cell": {"a": 5.575, "b": 9.967, "c": 8.055, "beta": 121}, "sites": [["Mg", "4e", 0.0299, 0.0255, 0.3115], ["Sb", "4e", 0.4465, 0.723, 0.6707], ["F", "4e", 0.1354, 0.6031, 0.0347], ["F", "4e", 0.1929, 0.6748, 0.391], ["F", "4e", 0.2099, 0.5657, 0.6888], ["F", "4e", 0.3116, 0.0803, 0.8456], ["F", "4e", 0.3418, 0.1532, 0.4399]], "relaxed_in": "r²SCAN", "starting_structure": "a calculated one from the Materials Project"}, "ground_state": {"method": "r²SCAN", "program": "dft", "energy_above_hull_meV_per_atom": 39, "band_gap_eV": 4.71, "band_gap_with_spin_orbit_eV": 4.67, "magnetic_order": "none"}, "notes_on_the_results": {"notes": ["The valence bands are as high at a point near k = (0.42, 0, −0.03), to within 0.01 eV.", "The remaining notes are on the crystal's structure and ground state.", "Learned potentials relaxed some other structures of this formula and put them higher, and DFT didn't calculate them, so one may still be lower."], "on_the_method": {"known_error": "In our tests on ten ionic halides to which it gave 4 to 6 eV, HSE06 was 1.1 to 2.6 eV narrower than the measured band gap."}}, "run_times": {"this_property": ["HSE06 single point with band energies, 2 runs (28 atoms): 22 s (12 k-points, bands at 2 k-points) and 39 s (20 k-points, bands at 7 k-points) on 16 vCPUs.", "HSE06+SOC single point with band energies (28 atoms, 12 k-points, bands at 2 k-points): 61 s on 32 vCPUs (AMD EPYC).", "Together these used 49 vCPU-minutes."]}}